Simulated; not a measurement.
{"formula": "SrGe", "space_group": "Pnma", "property": "electric field gradients and quadrupole couplings", "method": {"name": "r²SCAN", "program": "dft", "known_error": "In our tests on 74 crystals, 83 quadrupole couplings of various elements lay typically 10% from the measured ones, and within 25% four times in five, though small ones can be far off."}, "notes": ["The gradients are for atoms at rest. Vzz is the tensor's principal value of largest size. A coupling is the size of eQVzz/h, for the isotope's tabulated quadrupole moment Q (Stone, IAEA, INDC(NDS)-0833, 2021)."], "caution": "Some of these results are doubtful; see the notes after them.", "structure": {"cell": {"a": 8.951, "b": 4.164, "c": 6.148}, "sites": [["Sr", "4c", 0.1816, 0.25, 0.1134], ["Ge", "4c", 0.0368, 0.25, 0.6172]], "relaxed_in": "r²SCAN", "starting_structure": "a calculated one from the Alexandria database"}, "values": {"sites": {"Sr": {"Vzz_1e21_V_per_m2": 4.31, "asymmetry": 0.06, "isotope": "87Sr", "quadrupole_coupling_size_MHz": 31.8, "highest_NQR_line_MHz": 5.29}, "Ge": {"Vzz_1e21_V_per_m2": -12.4, "asymmetry": 0.63, "Vzz_axis": "at 89° to its shortest bond (to Ge)", "isotope": "73Ge", "quadrupole_coupling_size_MHz": 58.7, "highest_NQR_line_MHz": 9.46}}}, "ground_state": {"method": "r²SCAN", "program": "dft", "energy_above_hull_meV_per_atom": 15, "magnetic_order": "none"}, "notes_on_the_results": {"notes": ["By Löwdin's projections, Ge's p orbital along the axis of Vzz holds 1.20 electrons, and the two across it 0.90 each on average. These counts move charge from anions to cations, so they compare only between sites with like neighbours, and to about 0.03 electron. In our tests such counts followed large changes of a gradient, but not always those of about 10%.", "At Sr, a coarser mesh of k-points may change the gradient by up to a quarter, or by 0.04 × 10²¹ V/m² where it is small.", "The remaining notes are on the crystal's structure and ground state.", "The crystal lies 15 meV per atom above another structure of this formula, a measured one (COD 2311053) in space group Cmcm."]}, "run_times": {"this_property": ["r²SCAN single point with electric field gradients, 2 runs (8 atoms): 10 s (770 k-points) and 15 s (1,764 k-points) on 16 vCPUs (AMD EPYC).", "r²SCAN single point (8 atoms, 384 k-points): 30 s on 4 vCPUs (AMD EPYC).", "Together these used 8.7 vCPU-minutes."]}}